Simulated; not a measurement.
{"formula": "CuZnGa3", "space_group": "C2/m", "property": "plasma frequency and Fermi velocity", "method": {"name": "r²SCAN", "program": "The DFT code and BoltzTraP2 26.3.1", "known_error": "In our tests on 28 metals, its plasma frequencies missed the measured ones by 13% in the median and were mostly too high, most of all in the magnets Fe and FeSn, at 1.7 and 2.6 times the measured."}, "notes": ["BoltzTraP2 interpolated the bands from 14911 irreducible k-points. The sums over the Fermi surface are at 300 K, without spin–orbit coupling. The plasma frequency is Drude's, unscreened. All electrons are taken to have one mean free path λ, which isn't calculated. Correlations that make electrons heavier are left out."], "structure": {"cell": {"a": 8.273, "b": 7.783, "c": 5.861, "beta": 119.4}, "sites": [["Cu", "4i", 0.2439, 0, 0.4924], ["Zn", "4i", 0.4144, 0, 0.2401], ["Ga", "4i", 0.0942, 0, 0.7774], ["Ga", "8j", 0.1656, 0.253, 0.1937]], "relaxed_in": "r²SCAN", "starting_structure": "a calculated one from the Alexandria database"}, "values": {"plasma_frequency_eV": 8.22, "rms_fermi_velocity_1e5_m_per_s": 11.7, "resistivity_times_mean_free_path_1e-16_ohm_m2": 8.88, "lowest_plasma_frequency_eV": 7.25, "highest_plasma_frequency_eV": 8.72, "resistivity_times_mean_free_path_along_best_axis_1e-16_ohm_m2": 7.77, "resistivity_times_mean_free_path_along_worst_axis_1e-16_ohm_m2": 11.3}, "ground_state": {"method": "r²SCAN", "program": "dft", "energy_above_hull_meV_per_atom": 107, "magnetic_order": "none"}, "notes_on_the_results": {"notes": ["The plasma frequency is 8.72 eV at 16° from c, 8.59 along b and 7.25 at 16° from the normal to the bc plane, with a root mean square of 8.22. On their own k-mesh, these sums have 0.31 states per eV and atom at the Fermi level.", "The resistivity times λ is 7.77 × 10⁻¹⁶ Ω m² at 13° from c, 8.30 along b and 11.3 at 13° from the normal to the bc plane, with a harmonic mean of 8.88."]}, "run_times": {"this_property": ["r²SCAN single point with band energies, 24 runs (10 atoms, 294 k-points): from 14 s (bands at 128 k-points) to 2.2 min (bands at 1,657 k-points) on 16 vCPUs, summing to 17 min.", "BoltzTraP2, band interpolation and Boltzmann transport, 4 runs (10 atoms): from 10 s (7 bands, 355 irreducible k-points) to 42 s (7 bands, 2,496 irreducible k-points) on 4 vCPUs (AMD EPYC), summing to 77 s.", "BoltzTraP2, band interpolation and Boltzmann transport, 2 runs (10 atoms, 7 bands): 2.1 min (6,882 irreducible k-points) and 11 min (14,911 irreducible k-points) on 32 vCPUs.", "Together these used 12 vCPU-hours."]}}